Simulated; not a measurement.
{"material": "Au(111) on La₂O₃(0001) (A-type sesquioxide structure)", "family": "metal films on oxides and halides", "design": {"metal": "Au(111)", "substrate": "La2O3(0001)"}, "interface": "Au(111) on La₂O₃(0001) (A-type sesquioxide structure)", "metal_structure": "fcc", "model": "A clean film on a clean face, at 0 K. It is strained to a common cell with at least six of its atoms to a layer, and never to a smaller one or a multiple of that, even where the two lattices match, so it usually meets the face at many different sites. The work of adhesion is the work to part them, or twice the metal's surface energy if that is less. The contact angle follows from it by the Young–Dupré equation.", "method": "r²SCAN+rVV10 with PAW at 450 eV, in the DFT code. The learned potential PET-MAD searched for the face's reconstruction and the film's placing, and DFT relaxed the lowest that it found, with the ceramic's lower half held and the film's outer layers rigid. There is no dipole correction. Each material's crystal and surface energy, and an insulator's band edges, were calculated once beforehand, and aren't among this design's timed runs.", "check_against_measurements": {"summary": "The work of adhesion was compared with published wetting, mostly read at second hand (Harding 1970, Ogino 1973, Li 1992, Gladkikh 2015, and others). Nearly all is of liquid drops, whose works were divided by 0.78, the median ratio of the liquids' measured tensions to the calculated surface energies. On 46 pairs, changes were 0.73 J/m² off, against 0.84 for predicting none, but changes of substrate alone were no better than predicting none, and Fe, Co and Ni on silica came out about 1 J/m² too low. So the least change is supported only for a change of metal. A single contact angle, fitted to all pairs, does better, at 0.60. Pairs that reacted in the laboratory were left out, though some are allowed here, such as Ti on MgO. The angle was not scored, and the height and the barrier are unchecked. Three pairs that were found later, on Y₂O₃ and BaTiO₃, were missed by 0.4 to 0.6 J/m², and leave those figures nearly as they are. Only 16 of the listed crystals were compared, so the rest are unchecked, as are films of Sb, Bi and compounds.", "properties": {"work of adhesion": {"bar": "missed, with an error in a change of 0.73 J/m² where at most 0.45 was allowed, and 73% of signs right where 80% were needed", "least_change_taken_as_resolved": "0.8 J/m²"}}, "failed": {"a work of adhesion's change between two substrates": "an error in a change of 0.68 J/m², against a bar of 0.45 and 0.60 for predicting no change"}}, "work_of_adhesion_J_per_m2": 0.77, "work_to_part_J_per_m2": 0.77, "work_to_part_before_sides_relax_J_per_m2": 0.88, "work_to_part_by_PET_MAD_J_per_m2": 0.33, "given_back_as_sides_relax_J_per_m2": {"film": 0.03, "ceramic": 0.08}, "contact_angle_degrees": 112, "metal_surface_energy_J_per_m2": 1.22, "ceramic_surface_energy_mean_of_both_faces_J_per_m2": 0.98, "first_layer_above_highest_ceramic_atom_angstrom": 2.42, "first_layer_to_nearest_ceramic_atom": {"Au–O": {"least_angstrom": 2.33, "mean_angstrom": 3.06, "film_atoms": 13, "film_atoms_near_the_least": 3, "near_means_within_angstrom": 0.35}, "Au–La": {"least_angstrom": 3.29, "mean_angstrom": 3.51, "film_atoms": 13, "film_atoms_near_the_least": 9, "near_means_within_angstrom": 0.35}}, "in_the_top_angstrom_of_a_cell_of_the_bare_face": "1 O and 1 La", "area_angstrom2": 93.6, "film_principal_strains": [-0.0057, -0.0057], "angle_as_laid_between_film_shortest_in_plane_bond_and_face_shortest_repeat_degrees": 5.2, "k_mesh": [3, 3, 1], "electron_barrier_with_HSE06_edges_eV": 3.07, "ceramic_HSE06_gap_on_its_mesh_eV": 5.29, "barrier_range_over_the_middle_atoms_eV": 0.44, "barrier_definition": "The bulk's HSE06 conduction edge, lined up on the electrostatic potential at the slab's middle atoms, less the slab's r²SCAN+rVV10 Fermi level. The range is the span of those atoms' line-ups. That span is between single sites of a thin, relaxed slab, and isn't the mean's error. In 173 test designs the innermost atoms alone moved the mean by at most about 0.25 eV.", "bulk_HSE06_and_r2SCAN_edges_seconds_on_16_CPUs": 53, "structure_relaxed_by_PET_MAD": {"cell_angstrom": [[-9.822, 3.402, 0.0], [1.964, -10.207, 0.0], [0.0, 0.0, 31.385]], "elements": ["O", "O", "O", "O", "O", "O", "O", "La", "La", "La", "La", "La", "La", "La", "O", "O", "O", "O", "O", "O", "O", "La", "La", "La", "La", "La", "La", "La", "O", "O", "O", "O", "O", "O", "O", "O", "O", "O", "O", "O", "O", "O", "La", "La", "La", "La", "La", "La", "La", "O", "O", "O", "O", "O", "O", "O", "La", "La", "La", "La", "La", "La", "La", "O", "O", "O", "O", "O", "O", "O", "Au", "Au", "Au", "Au", "Au", "Au", "Au", "Au", "Au", "Au", "Au", "Au", "Au", "Au", "Au", "Au", "Au", "Au", "Au", "Au", "Au", "Au", "Au", "Au", "Au", "Au", "Au", "Au", "Au", "Au", "Au", "Au", "Au", "Au", "Au", "Au", "Au", "Au", "Au", "Au", "Au", "Au", "Au", "Au", "Au", "Au", "Au", "Au", "Au", "Au", "Au", "Au"], "positions_angstrom": [[-3.923, -4.532, 5.5], [-5.888, -1.13, 5.5], [-7.852, 2.272, 5.5], [0.006, -4.532, 5.5], [-1.959, -1.13, 5.5], [-1.959, -7.935, 5.5], [-7.852, -4.532, 5.5], [-1.947, -5.658, 6.103], [-3.911, -2.256, 6.103], [-5.876, 1.147, 6.103], [-7.84, -2.256, 6.103], [0.018, -2.256, 6.103], [0.018, -9.06, 6.103], [-5.876, -5.658, 6.103], [-3.948, -6.819, 7.606], [-5.912, -3.417, 7.606], [-7.876, -0.014, 7.606], [-0.019, -6.819, 7.606], [-1.983, -3.417, 7.606], [-3.948, -0.014, 7.606], [-0.019, -0.014, 7.606], [-3.925, -4.534, 9.084], [-5.889, -1.131, 9.084], [-7.853, 2.271, 9.084], [0.004, -4.534, 9.084], [-1.96, -1.131, 9.084], [-1.96, -7.936, 9.084], [-7.853, -4.534, 9.084], [-1.964, -5.67, 9.743], [-3.929, -2.268, 9.743], [-5.893, 1.134, 9.743], [-7.857, -2.268, 9.743], [-0.0, -2.268, 9.743], [-0.0, -9.073, 9.743], [-5.893, -5.67, 9.743], [-3.915, -4.52, 11.498], [-5.889, -1.132, 11.527], [-7.852, 2.265, 11.497], [0.004, -4.55, 11.496], [-1.965, -1.133, 11.499], [-1.98, -7.93, 11.502], [-7.858, -4.531, 11.493], [-1.966, -5.665, 12.212], [-3.917, -2.265, 12.216], [-5.902, 1.142, 12.216], [-7.864, -2.278, 12.214], [-0.0, -2.279, 12.205], [-0.01, -9.064, 12.204], [-5.887, -5.664, 12.203], [-3.969, -6.756, 13.642], [-5.89, -3.455, 13.657], [-7.903, 0.016, 13.652], [0.0, -6.836, 13.636], [-1.914, -3.385, 13.631], [-3.883, 0.044, 13.652], [1.978, -10.192, 13.686], [-3.94, -4.542, 15.236], [-5.893, -1.126, 15.246], [-7.868, 2.281, 15.238], [0.0, -4.51, 15.233], [-1.958, -1.112, 15.235], [-1.945, -7.937, 15.233], [-7.847, -4.532, 15.234], [-1.961, -5.665, 15.702], [-3.923, -2.265, 15.68], [-5.892, 1.146, 15.684], [-7.856, -2.262, 15.707], [-0.005, -2.246, 15.804], [0.02, -9.061, 15.802], [-5.898, -5.675, 15.836], [-8.666, -0.751, 18.615], [-11.542, -0.485, 18.602], [-10.33, -3.095, 18.606], [-9.131, -5.716, 18.571], [-9.874, 1.86, 18.569], [-14.401, -0.213, 18.613], [-13.195, -2.838, 18.603], [-11.996, -5.452, 18.616], [-12.748, 2.137, 18.616], [-7.457, -3.357, 18.607], [-16.064, -2.569, 18.553], [-16.823, 5.011, 18.607], [-15.617, 2.4, 18.635], [-8.512, 0.917, 21.069], [-11.375, 1.179, 21.067], [-10.174, -1.443, 21.079], [-8.967, -4.065, 21.062], [-7.754, -6.674, 21.023], [-14.252, 1.439, 21.095], [-13.044, -1.175, 21.078], [-11.84, -3.794, 21.08], [-12.588, 3.795, 21.075], [-17.126, 1.697, 21.092], [-15.919, -0.92, 21.061], [-14.713, -3.528, 21.058], [-15.464, 4.059, 21.095], [-8.363, 2.571, 23.518], [-11.234, 2.833, 23.518], [-10.025, 0.216, 23.518], [-8.816, -2.401, 23.518], [-7.607, -5.018, 23.518], [-14.105, 3.095, 23.518], [-12.896, 0.478, 23.518], [-11.687, -2.14, 23.518], [-10.478, -4.757, 23.518], [-16.976, 3.356, 23.518], [-15.767, 0.739, 23.518], [-14.558, -1.878, 23.518], [-13.349, -4.495, 23.518], [-8.665, -0.744, 25.885], [-11.536, -0.482, 25.885], [-10.327, -3.099, 25.885], [-9.118, -5.716, 25.885], [-9.874, 1.873, 25.885], [-14.407, -0.22, 25.885], [-13.198, -2.838, 25.885], [-11.989, -5.455, 25.885], [-12.745, 2.135, 25.885], [-7.456, -3.361, 25.885], [-16.069, -2.576, 25.885], [-16.824, 5.014, 25.885], [-15.616, 2.397, 25.885]]}, "structure_relaxed_by_DFT": {"cell_angstrom": [[-9.822, 3.402, 0.0], [1.964, -10.207, 0.0], [0.0, 0.0, 31.385]], "elements": ["O", "O", "O", "O", "O", "O", "O", "La", "La", "La", "La", "La", "La", "La", "O", "O", "O", "O", "O", "O", "O", "La", "La", "La", "La", "La", "La", "La", "O", "O", "O", "O", "O", "O", "O", "O", "O", "O", "O", "O", "O", "O", "La", "La", "La", "La", "La", "La", "La", "O", "O", "O", "O", "O", "O", "O", "La", "La", "La", "La", "La", "La", "La", "O", "O", "O", "O", "O", "O", "O", "Au", "Au", "Au", "Au", "Au", "Au", "Au", "Au", "Au", "Au", "Au", "Au", "Au", "Au", "Au", "Au", "Au", "Au", "Au", "Au", "Au", "Au", "Au", "Au", "Au", "Au", "Au", "Au", "Au", "Au", "Au", "Au", "Au", "Au", "Au", "Au", "Au", "Au", "Au", "Au", "Au", "Au", "Au", "Au", "Au", "Au", "Au", "Au", "Au", "Au", "Au", "Au"], "positions_angstrom": [[-3.923, -4.532, 5.5], [-5.888, -1.13, 5.5], [-7.852, 2.272, 5.5], [0.006, -4.532, 5.5], [-1.959, -1.13, 5.5], [-1.959, -7.935, 5.5], [-7.852, -4.532, 5.5], [-1.947, -5.658, 6.103], [-3.911, -2.256, 6.103], [-5.876, 1.147, 6.103], [-7.84, -2.256, 6.103], [0.018, -2.256, 6.103], [0.018, -9.06, 6.103], [-5.876, -5.658, 6.103], [-3.948, -6.819, 7.606], [-5.912, -3.417, 7.606], [-7.876, -0.014, 7.606], [-0.019, -6.819, 7.606], [-1.983, -3.417, 7.606], [-3.948, -0.014, 7.606], [-0.019, -0.014, 7.606], [-3.925, -4.534, 9.084], [-5.889, -1.131, 9.084], [-7.853, 2.271, 9.084], [0.004, -4.534, 9.084], [-1.96, -1.131, 9.084], [-1.96, -7.936, 9.084], [-7.853, -4.534, 9.084], [-1.964, -5.67, 9.743], [-3.929, -2.268, 9.743], [-5.893, 1.134, 9.743], [-7.857, -2.268, 9.743], [0.0, -2.268, 9.743], [0.0, -9.073, 9.743], [-5.893, -5.67, 9.743], [-3.894, -4.507, 11.539], [-5.883, -1.126, 11.621], [-7.847, 2.257, 11.514], [-0.001, -4.571, 11.523], [-1.966, -1.135, 11.508], [-1.997, -7.915, 11.535], [-7.854, -4.528, 11.499], [-1.961, -5.664, 12.212], [-3.892, -2.26, 12.204], [-5.902, 1.163, 12.203], [-7.87, -2.29, 12.191], [-0.001, -2.287, 12.164], [-0.007, -9.06, 12.161], [-5.881, -5.663, 12.16], [-4.068, -6.729, 13.642], [-5.92, -3.542, 13.676], [-7.995, 0.027, 13.677], [0.032, -6.934, 13.647], [-1.832, -3.313, 13.642], [-3.77, 0.098, 13.673], [1.978, -10.194, 13.717], [-3.96, -4.561, 15.155], [-5.906, -1.138, 15.139], [-7.858, 2.285, 15.14], [0.004, -4.48, 15.177], [-1.963, -1.119, 15.139], [-1.911, -7.96, 15.17], [-7.844, -4.529, 15.132], [-1.959, -5.67, 15.459], [-3.935, -2.271, 15.485], [-5.886, 1.138, 15.499], [-7.862, -2.263, 15.608], [-0.003, -2.202, 15.894], [0.064, -9.073, 15.909], [-5.915, -5.69, 15.908], [-8.666, -0.784, 18.391], [-11.579, -0.524, 18.332], [-10.348, -3.091, 18.331], [-9.192, -5.72, 18.2], [-9.895, 1.792, 18.198], [-14.412, -0.22, 18.374], [-13.192, -2.868, 18.324], [-12.034, -5.469, 18.401], [-12.785, 2.106, 18.379], [-7.464, -3.358, 18.344], [-16.05, -2.576, 18.196], [-16.826, 4.977, 18.357], [-15.626, 2.381, 18.421], [-8.532, 0.924, 20.746], [-11.37, 1.169, 20.732], [-10.188, -1.457, 20.77], [-8.982, -4.104, 20.716], [-7.773, -6.695, 20.516], [-14.265, 1.418, 20.807], [-13.063, -1.194, 20.769], [-11.851, -3.808, 20.774], [-12.583, 3.774, 20.755], [-17.144, 1.678, 20.801], [-15.949, -0.952, 20.734], [-14.745, -3.53, 20.722], [-15.48, 4.047, 20.808], [-8.37, 2.563, 23.128], [-11.241, 2.825, 23.128], [-10.032, 0.208, 23.128], [-8.824, -2.409, 23.128], [-7.615, -5.026, 23.128], [-14.112, 3.087, 23.128], [-12.903, 0.47, 23.128], [-11.694, -2.148, 23.128], [-10.486, -4.765, 23.128], [-16.983, 3.349, 23.128], [-15.774, 0.731, 23.128], [-14.565, -1.886, 23.128], [-13.357, -4.503, 23.128], [-8.672, -0.752, 25.495], [-11.543, -0.49, 25.495], [-10.335, -3.107, 25.495], [-9.126, -5.724, 25.495], [-9.881, 1.866, 25.495], [-14.414, -0.228, 25.495], [-13.206, -2.845, 25.495], [-11.997, -5.462, 25.495], [-12.752, 2.127, 25.495], [-7.464, -3.369, 25.495], [-16.076, -2.584, 25.495], [-16.832, 5.006, 25.495], [-15.623, 2.389, 25.495]]}, "run_times": ["search of a film's placings with PET-MAD (122 atoms): 68 s on 16 vCPUs (AMD EPYC).", "r²SCAN+rVV10 relaxation of a slab, 5 runs (52 to 122 atoms): 58 to 1,532 s each on 16 vCPUs (AMD EPYC).", "r²SCAN+rVV10 levels of a slab (122 atoms): 154 s on 16 vCPUs (AMD EPYC)."]}